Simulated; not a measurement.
{"formula": "Sc3RuIn3Sn2", "space_group": "P-62m", "property": "Mössbauer parameters", "of": {"nucleus": "99Ru"}, "method": {"name": "r²SCAN", "program": "dft", "known_error": "In our tests its isomer shifts missed 11 measured ones by 0.06 mm/s on average, of a range of 1.9."}, "notes": ["The parameters are for atoms at rest. Velocities are for the γ ray of 89.4 keV. The coupling is eQVzz, for the excited level's tabulated quadrupole moment Q of +231 mb (Stone, IAEA, INDC(NDS)-0833, 2021).", "The isomer shift is against Ru metal, from the density at the nucleus by a straight line that is fitted to the measured shifts of 11 sites. Four of those are complex ions, which we calculated in salts of our own choice. We haven't compared this nucleus's calculated couplings with measured ones.", "Spin–orbit coupling is left out, which can move the gradients at and beside In and Sn. In our tests it moved some heavy elements' by next to nothing, and Bi's in Bi₂Se₃ by over half."], "values": {"sites": {"Ru": {"isomer_shift_mm_per_s": -0.37, "quadrupole_coupling_mm_per_s": 0.31, "Vzz_1e21_V_per_m2": 3.98, "asymmetry": 0, "Vzz_axis": "along c"}}}, "structure": {"cell": {"a": 7.382, "c": 4.229}, "sites": [["Sc", "3f", 0.3809, 0, 0], ["Ru", "1a", 0, 0, 0], ["In", "3g", 0.7611, 0, 0.5], ["Sn", "2d", "1/3", "2/3", 0.5]], "relaxed_in": "r²SCAN", "starting_structure": "a guess, made by putting other elements into a known structure and scaling its cell"}, "ground_state": {"method": "r²SCAN", "program": "dft", "energy_above_hull_meV_per_atom": 43, "magnetic_order": "none"}, "notes_on_the_results": {"notes": ["By Löwdin's projections, Ru's d orbitals hold 7.60 electrons, and dxy + dx²−y² − (dxz + dyz)/2 − dz² is +0.09, with z along the axis of Vzz. These counts move charge from anions to cations, so they compare only between sites with like neighbours, and to about 0.03 electron. A positive imbalance makes Vzz more positive, but uneven p orbitals, which aren't counted, often outweigh it."]}, "run_times": {"this_property": ["r²SCAN single point with electric field gradients (9 atoms, 2,299 k-points): 21 s on 16 vCPUs (AMD EPYC).", "r²SCAN single point with electric field gradients (9 atoms, 1,215 k-points): 33 s on 4 vCPUs (AMD EPYC).", "r²SCAN single point (9 atoms, 588 k-points): 32 s on 4 vCPUs (AMD EPYC).", "Together these used 9.9 vCPU-minutes."]}}